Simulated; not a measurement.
{"material": "amorphous Ge₀.₈Ti₀.₂O₂ on Si", "family": "amorphous insulators on silicon, germanium and other cubic channels", "design": {"channel": "Si", "host": "Ge", "guest": "Ti", "share": 0.2, "nitrogen": 0}, "what": "one cell of amorphous Ge₀.₈Ti₀.₂O₂", "formula": "Ti7Ge28O70", "method": "Quenched from the melt with the learned potential PET-MAD, which also gave the vibrations, and relaxed with its cell in r²SCAN (our DFT code). The gap with vibrations is from one snapshot, so its difference from the gap at rest is noisy. A gap is at Γ. It passes over one filled level for every 20 anions, and up to as many empty ones that are spread over fewer than ten atoms. The optical permittivity is from r²SCAN in VASP.", "check_against_measurements": {"summary": "This method failed its check, against internal photoemission from one group on 12 channels and photoemission from seven groups on silicon. Between channels, a change in the insulator's conduction edge over the channel's valence edge was 0.68 eV off (root mean square), where 0.5 was allowed and predicting no change gives 0.70. A change of insulator was 0.69 eV off for electrons, against 0.64, and 0.87 for holes, against 0.92. Without silica, both were about twice as far off as predicting no change. Against internal photoemission, the conduction edges of insulators other than silica lay 0.5 eV too low on silicon, on average, and 0.5 eV too high on germanium. Barriers for holes were 0.7 eV too high on average, and Al₂O₃'s and HfO₂'s on silicon 0.9 to 2.3 eV too high. Nine of the alloy channels weren't compared, SiGe among them. The channel's gap, which the barrier for electrons subtracts, is unchecked, as are the density, the permittivity and the bonds.", "properties": {}}, "caveats": ["By our own rule, a cell is partly crystallised if its cations' strongest Bragg peak is over half a perfect crystal's. Glassy ones have 0.15 to 0.4 of it, and some lie between.", "The hybrid's gaps of these glasses can miss those of real films by about 2 eV either way. Silica's is 9.9 eV against a measured 8.9 (Afanas'ev and Stesmans, 2000)."], "quench_ps": 14.7, "partly_crystallised": false, "density_g_cm3": 3.476, "optical_permittivity_zz": 2.852, "gap_ev": {"r2scan": 3.927, "hse06": 5.116, "dielectric_dependent_pbe0": 6.936, "dielectric_dependent_pbe0_with_vibrations": 6.567}, "cations": {"Ge": {"anions_around": 4.0, "median_bond_angstrom": 1.751}, "Ti": {"anions_around": 4.286, "median_bond_angstrom": 1.821}}, "largest_force_left_ev_angstrom": 0.047, "structure_from_learned_potential": {"lattice_angstrom": [[11.861, 0.0, 0.0], [0.0, 11.861, 0.0], [0.0, 0.0, 11.861]], "sites_fractional": [["Ge", 0.1932, 0.4474, 0.0136], ["O", 0.7292, 0.3781, 0.1704], ["Ge", 0.3712, 0.3647, 0.8366], ["Ti", 0.9649, 0.2723, 0.9266], ["Ge", 0.1405, 0.762, 0.7624], ["O", 0.7785, 0.0817, 0.1785], ["O", 0.7007, 0.2235, 0.771], ["Ge", 0.2974, 0.924, 0.9071], ["Ti", 0.038, 0.5098, 0.8051], ["O", 0.0135, 0.7981, 0.6949], ["Ge", 0.1047, 0.6672, 0.144], ["O", 0.2604, 0.2911, 0.7745], ["O", 0.2516, 0.7825, 0.6653], ["O", 0.1013, 0.4069, 0.9085], ["O", 0.5578, 0.5413, 0.1146], ["O", 0.3307, 0.9061, 0.05], ["O", 0.3874, 0.011, 0.6402], ["Ge", 0.4795, 0.4983, 0.6296], ["O", 0.9164, 0.7036, 0.3515], ["O", 0.6299, 0.1506, 0.0032], ["O", 0.925, 0.6239, 0.8226], ["Ge", 0.6762, 0.4675, 0.0662], ["O", 0.4907, 0.3243, 0.1595], ["Ge", 0.7497, 0.5232, 0.6338], ["Ge", 0.1969, 0.164, 0.8218], ["O", 0.6166, 0.4999, 0.5757], ["Ti", 0.864, 0.782, 0.6592], ["O", 0.9977, 0.4858, 0.4607], ["O", 0.7413, 0.9474, 0.9728], ["O", 0.1692, 0.3782, 0.144], ["O", 0.1761, 0.9373, 0.5121], ["O", 0.1715, 0.8504, 0.8778], ["O", 0.9331, 0.0562, 0.4028], ["O", 0.8966, 0.2828, 0.3084], ["Ge", 0.9691, 0.3834, 0.5653], ["O", 0.6502, 0.3912, 0.9453], ["O", 0.5429, 0.0832, 0.2297], ["Ge", 0.4651, 0.2055, 0.245], ["Ge", 0.6026, 0.764, 0.2702], ["O", 0.8129, 0.1465, 0.5796], ["O", 0.1462, 0.6193, 0.7951], ["O", 0.8992, 0.4186, 0.8652], ["Ge", 0.47, 0.4657, 0.2013], ["Ge", 0.9882, 0.1905, 0.3772], ["O", 0.3305, 0.4259, 0.9662], ["Ge", 0.8561, 0.6515, 0.2245], ["O", 0.439, 0.4788, 0.7691], ["O", 0.1559, 0.591, 0.0319], ["Ge", 0.2391, 0.1073, 0.3149], ["O", 0.469, 0.2588, 0.857], ["O", 0.1034, 0.1589, 0.2902], ["O", 0.4079, 0.3853, 0.5656], ["O", 0.2633, 0.3909, 0.3759], ["Ti", 0.3267, 0.8546, 0.1906], ["Ge", 0.225, 0.7997, 0.522], ["O", 0.8369, 0.0216, 0.772], ["O", 0.8605, 0.1651, 0.9679], ["O", 0.1238, 0.5725, 0.2701], ["O", 0.7725, 0.5696, 0.0158], ["O", 0.9623, 0.7029, 0.1285], ["Ge", 0.4764, 0.7417, 0.5116], ["O", 0.6775, 0.8854, 0.24], ["O", 0.9506, 0.3404, 0.0735], ["O", 0.4861, 0.4768, 0.3485], ["Ge", 0.8766, 0.3715, 0.193], ["Ge", 0.2247, 0.4585, 0.2528], ["O", 0.7648, 0.8047, 0.7744], ["O", 0.8339, 0.8943, 0.5563], ["O", 0.1619, 0.1033, 0.6913], ["O", 0.4656, 0.7806, 0.2155], ["O", 0.5848, 0.7275, 0.413], ["Ge", 0.8203, 0.0276, 0.4944], ["O", 0.944, 0.2354, 0.7671], ["Ge", 0.7581, 0.0831, 0.0321], ["Ge", 0.6751, 0.0284, 0.2696], ["O", 0.2695, 0.1402, 0.4559], ["Ge", 0.8271, 0.1616, 0.7254], ["O", 0.2936, 0.0684, 0.8823], ["Ge", 0.7287, 0.9382, 0.8251], ["O", 0.1287, 0.6997, 0.4752], ["O", 0.0507, 0.4379, 0.6732], ["O", 0.7091, 0.5382, 0.7757], ["Ge", 0.4073, 0.3733, 0.4221], ["O", 0.4735, 0.2472, 0.3869], ["O", 0.3532, 0.7952, 0.447], ["Ti", 0.0296, 0.6148, 0.4], ["O", 0.2787, 0.9683, 0.2808], ["O", 0.9008, 0.511, 0.2436], ["O", 0.7101, 0.6681, 0.2205], ["O", 0.0188, 0.258, 0.5068], ["O", 0.4203, 0.6199, 0.5725], ["O", 0.0962, 0.1872, 0.925], ["O", 0.1978, 0.7698, 0.1858], ["Ge", 0.8159, 0.54, 0.8768], ["O", 0.3364, 0.5274, 0.1853], ["O", 0.6963, 0.0425, 0.4133], ["Ge", 0.4788, 0.9226, 0.7158], ["O", 0.8256, 0.4009, 0.5971], ["O", 0.8232, 0.6459, 0.5936], ["O", 0.5328, 0.8242, 0.6196], ["Ti", 0.6153, 0.2524, 0.892], ["O", 0.4089, 0.8633, 0.8313], ["O", 0.5984, 0.9877, 0.7732], ["Ti", 0.2521, 0.0517, 0.5802], ["O", 0.3223, 0.1832, 0.2189]]}, "structure_after_r2scan": {"lattice_angstrom": [[11.763, 0.528, 0.202], [0.528, 11.743, 0.102], [0.202, 0.102, 12.093]], "sites_fractional": [["Ge", 0.1933, 0.4737, 0.028], ["O", 0.729, 0.3944, 0.1747], ["Ge", 0.3731, 0.3789, 0.8479], ["Ti", 0.9511, 0.2473, 0.9208], ["Ge", 0.1383, 0.7585, 0.7651], ["O", 0.7881, 0.0433, 0.1689], ["O", 0.6912, 0.217, 0.7809], ["Ge", 0.2911, 0.9156, 0.8989], ["Ti", 0.0514, 0.5011, 0.8085], ["O", 0.0065, 0.7987, 0.706], ["Ge", 0.0991, 0.6898, 0.1651], ["O", 0.2677, 0.3086, 0.7874], ["O", 0.2428, 0.7808, 0.6615], ["O", 0.1019, 0.4292, 0.9345], ["O", 0.5488, 0.5527, 0.1106], ["O", 0.3194, 0.8977, 0.0393], ["O", 0.3813, 0.999, 0.6301], ["Ge", 0.4857, 0.4943, 0.6262], ["O", 0.8911, 0.6728, 0.3638], ["O", 0.6393, 0.1567, 0.0167], ["O", 0.9291, 0.61, 0.8235], ["Ge", 0.6773, 0.4801, 0.065], ["O", 0.4946, 0.3308, 0.1545], ["Ge", 0.7578, 0.5325, 0.6333], ["Ge", 0.2093, 0.1769, 0.8143], ["O", 0.6237, 0.5203, 0.5789], ["Ti", 0.864, 0.7873, 0.6561], ["O", 0.0279, 0.4833, 0.4755], ["O", 0.723, 0.9361, 0.9637], ["O", 0.1696, 0.4, 0.1557], ["O", 0.1629, 0.9583, 0.5216], ["O", 0.1651, 0.8507, 0.8732], ["O", 0.9393, 0.0598, 0.4025], ["O", 0.8933, 0.2933, 0.3129], ["Ge", 0.9862, 0.3779, 0.5727], ["O", 0.6591, 0.3969, 0.9505], ["O", 0.5495, 0.0785, 0.2209], ["Ge", 0.4714, 0.2093, 0.2368], ["Ge", 0.5971, 0.7545, 0.2715], ["O", 0.8004, 0.1469, 0.5787], ["O", 0.1524, 0.6122, 0.7929], ["O", 0.9034, 0.4009, 0.8674], ["Ge", 0.4714, 0.4727, 0.2012], ["Ge", 0.9886, 0.1939, 0.3782], ["O", 0.3306, 0.4554, 0.9682], ["Ge", 0.8558, 0.6421, 0.2276], ["O", 0.4472, 0.4745, 0.7648], ["O", 0.154, 0.6201, 0.0483], ["Ge", 0.2476, 0.1183, 0.3067], ["O", 0.4667, 0.2659, 0.8885], ["O", 0.1062, 0.1673, 0.2874], ["O", 0.4394, 0.3746, 0.5611], ["O", 0.2733, 0.4005, 0.3841], ["Ti", 0.3227, 0.8565, 0.1823], ["Ge", 0.208, 0.8134, 0.525], ["O", 0.8216, 0.0035, 0.7592], ["O", 0.8696, 0.1233, 0.9579], ["O", 0.1184, 0.5903, 0.2888], ["O", 0.7696, 0.5752, 0.0054], ["O", 0.953, 0.7288, 0.1558], ["Ge", 0.4621, 0.7309, 0.5082], ["O", 0.6783, 0.8699, 0.2662], ["O", 0.9371, 0.2997, 0.0703], ["O", 0.4945, 0.4773, 0.3441], ["Ge", 0.8782, 0.3658, 0.1857], ["Ge", 0.2247, 0.47, 0.2649], ["O", 0.7559, 0.7944, 0.7669], ["O", 0.8359, 0.8955, 0.5466], ["O", 0.175, 0.1416, 0.6809], ["O", 0.4655, 0.7807, 0.2089], ["O", 0.5711, 0.7103, 0.4078], ["Ge", 0.8208, 0.0332, 0.4881], ["O", 0.9334, 0.2122, 0.7641], ["Ge", 0.7612, 0.0611, 0.0279], ["Ge", 0.6808, 0.0164, 0.2676], ["O", 0.2813, 0.1422, 0.4433], ["Ge", 0.8174, 0.1493, 0.7221], ["O", 0.2981, 0.0605, 0.866], ["Ge", 0.7129, 0.9295, 0.8195], ["O", 0.1031, 0.7299, 0.4818], ["O", 0.0624, 0.4116, 0.6854], ["O", 0.7152, 0.5407, 0.773], ["Ge", 0.4217, 0.3748, 0.4205], ["O", 0.4838, 0.2434, 0.3761], ["O", 0.3383, 0.7981, 0.4481], ["Ti", 0.0229, 0.6231, 0.4236], ["O", 0.2888, 0.9773, 0.2688], ["O", 0.9213, 0.5052, 0.2016], ["O", 0.7077, 0.6542, 0.2157], ["O", 0.0244, 0.2495, 0.5057], ["O", 0.4063, 0.6077, 0.5622], ["O", 0.1005, 0.1951, 0.9132], ["O", 0.1887, 0.7883, 0.2031], ["Ge", 0.8184, 0.5301, 0.8732], ["O", 0.3322, 0.539, 0.1945], ["O", 0.703, 0.0546, 0.4021], ["Ge", 0.4714, 0.9049, 0.7083], ["O", 0.8385, 0.4057, 0.595], ["O", 0.8404, 0.6469, 0.5943], ["O", 0.5252, 0.7995, 0.615], ["Ti", 0.6167, 0.2598, 0.9074], ["O", 0.4035, 0.8434, 0.8225], ["O", 0.5811, 0.9759, 0.763], ["Ti", 0.2521, 0.0642, 0.5711], ["O", 0.3276, 0.1971, 0.2138]]}, "run_times": ["r²SCAN and HSE06 on the channel's crystal in our DFT code (8 atoms): 26 s on 16 vCPUs (Intel Xeon).", "melt, quench and vibrations of the glass with PET-MAD, 6 runs (105 atoms): 831 to 1,770 s each on 4 vCPUs (Intel Xeon).", "r²SCAN relaxation of the glass in our DFT code, 6 runs (105 atoms): 227 to 705 s each on 16 vCPUs (Intel Xeon).", "levels of the glass in our DFT code, once with HSE06 and twice with dielectric-dependent PBE0, 6 runs (105 atoms): 500 to 830 s each on 16 vCPUs (AMD EPYC, Intel Xeon).", "melt and quench of the insulator on the channel with PET-MAD, 10 runs (224 atoms): 664 to 1,616 s each on 16 vCPUs (AMD EPYC, Intel Xeon).", "r²SCAN relaxation of the stack in our DFT code, 10 runs (224 atoms): 212 to 462 s each on 16 vCPUs (Intel Xeon)."]}